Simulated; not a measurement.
{"formula": "Na3PS4", "space_group": "P-42_1c", "property": "the optical frequencies, with the atoms that move in each", "method": {"name": "lattice dynamics at Γ, starting from the crystal as relaxed in SCAN", "program": "VASP 6.6.1", "run_in": "SCAN", "as_run": ["VASP calculated the vibrations at Γ from displacements in SCAN, for the relaxed crystal."], "in_general": "The harmonic frequencies at the zone centre of the primitive cell are calculated in the ground state's own method and magnetic order, for a metal or an insulator. They leave out the longitudinal shift, anharmonicity and the rest of the zone, so they can't show that a crystal is stable. Against 15 or more crystals' measurements, r²SCAN's and HSE06's highest frequency was typically 2 or 3% off, more if soft. Our DFT code gives the force constants, or VASP the forces on displaced atoms, from which our own scripts take them. The scripts impose the crystal's symmetry and the acoustic sum rule, and find the modes."}, "notes": ["VASP calculated the vibrations at Γ from displacements in SCAN, for the relaxed crystal."], "structure": {"cell": {"a": 6.884, "c": 7.068}, "sites": [["Na", "2a", 0, 0, 0], ["Na", "4d", 0, 0.5, 0.0851], ["P", "2b", 0, 0, 0.5], ["S", "8e", 0.1515, 0.192, 0.3345]], "relaxed_in": "SCAN", "starting_structure": "a measured one from the Crystallography Open Database"}, "values": {"lowest_optical_vibration_at_Γ_in_cm⁻¹": 33, "highest_vibration_at_Γ_without_the_longitudinal_shift_in_cm⁻¹": 566}, "notes_on_the_results": {"notes": ["Optical vibrations at Γ in cm⁻¹, each with the element that has the largest share of its kinetic energy: 33 (×2, 65% Na), 80 (90% Na), 81 (×2, 74% Na), 99 (84% Na), 101 (×2, 59% S), 103 (56% S), 120 (×2, 64% S), 127 (58% S), 129 (×2, 63% S), 144 (91% S), 157 (90% Na), 158 (×2, 86% Na), 161 (×2, 81% Na), 172 (83% Na), 176 (56% Na), 177 (80% Na), 202 (×2, 75% Na), 206 (×2, 76% Na), 211 (98% S), 212 (99% S), 229 (98% S), 230 (99% S), 274 (88% S), 274 (83% S), 287 (×2, 82% S), 287 (×2, 86% S), 417 (100% S), 418 (100% S), 532 (62% P), 532 (×2, 62% P), 564 (65% P), 566 (×2, 65% P). In a polar crystal these are the transverse frequencies.", "Each element's frequency in cm⁻¹, if one of its atoms moved in every primitive cell, all in step, with the other atoms held, as a root mean square over sites and directions: Na 149, P 453 and S 270. The root mean square of all the frequencies at Γ, with the three acoustic ones as zero, is 265 cm⁻¹."]}, "run_times": {"this_calculation": ["VASP, SCAN forces in one displaced cell for Γ phonons, 18 runs (16 atoms, 48 k-points): 95 s to 4.9 min each on 16 vCPUs, summing to 44 min."]}}